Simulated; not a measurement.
{"formula": "Ce2SBr2", "space_group": "R-3m", "property": "relaxed structure and formation energy", "method": {"name": "r²SCAN+rVV10", "program": "dft", "known_error": "On layered crystals in our tests, it missed measured formation enthalpies by 0.08 eV per atom and volumes by 1.9% on average. Its competing phases and elements may have used any of our builds. Put on one zero, their energies agreed within 0.13 meV per atom in nine of ten, but about one magnetic run in fifty ended in another state."}, "notes": ["A learned potential took the relaxation's first steps, and DFT finished it. No distortion of lower symmetry was looked for, except any that an order of spins or orbitals brings, so the crystal may be unstable against one.", "The hull is built from a list of measured and predicted phases of these elements, in the same method. Most of those were relaxed by a learned potential and then loosely by DFT, which in a few left the potential's cell as it was.", "The states at the Fermi level are averaged over about 0.1 eV.", "The formation energy is relative to fcc Ce, orthorhombic S₈ and solid Br₂.", "Our list of phases has no other structure of this formula, so none was compared.", "r²SCAN leaves the 4f electron of trivalent Ce at the Fermi level, which can make an insulator a metal. A partly filled 4f shell has several states in r²SCAN, and a calculation can end in one that is up to 0.1 eV per atom above the lowest.", "Without a U, r²SCAN+rVV10 can turn an insulating oxide or halide with moments into a metal.", "r²SCAN+rVV10 can give a metal moments that are too large, or that the real one lacks, and can choose the wrong order.", "The moment on Ce is the spin alone, without the orbital moment, which opposes the spin and is usually larger."], "caution": "Some of these results are doubtful; see the notes after them.", "values": {"formation_energy_eV_per_atom": -2.149, "energy_above_hull_meV_per_atom": 0, "cohesive_energy_eV_per_atom": 5.1, "band_gap_eV": 0.0, "states_at_fermi_level_per_eV_per_atom": 0.54, "unenhanced_sommerfeld_coefficient_mJ_per_K2_per_mol_of_atoms": 1.27, "density_g_per_cm3": 5.36, "volume_Å3_per_atom": 29.26, "magnetic_order": "antiferromagnetic", "kind_of_order_is_decided_in_this_method": false, "net_moment_μB_per_formula_unit": 0.0, "dimensions_of_bonding": 2, "is_polar": false, "nearest_neighbours_Å": {"Ce–S": 2.85, "Ce–Br": 3.03}, "neighbours": {"Ce": "3 S at 2.85 Å and 3 Br at 3.03 Å [CeS₃Br₃ octahedron, angles 86 to 93°]", "S": "6 Ce at 2.85 Å", "Br": "3 Ce at 3.03 Å"}, "shortest_distances_of_other_pairs_Å": {"Ce–Ce": 3.92}, "lowest_mixture_of_other_formulas": [{"formula": "Ce2Br5", "space_group": "P2_1/m", "share_of_atoms": 0.56, "formation_energy_eV_per_atom": -2.117, "structure_is_from": "the Materials Project"}, {"formula": "CeS", "space_group": "Fm-3m", "share_of_atoms": 0.4, "formation_energy_eV_per_atom": -2.346, "structure_is_from": "the Materials Project"}, {"formula": "Ce", "share_of_atoms": 0.04}], "energy_above_that_mixture_meV_per_atom": -25}, "structure": {"cell": {"a": 4.13, "c": 29.71}, "sites": [["Ce", "6c", 0, 0, 0.3856], ["S", "3a", 0, 0, 0], ["Br", "6c", 0, 0, 0.218]], "relaxed_in": "r²SCAN+rVV10", "before_relaxation": {"source": "a calculated one from the Alexandria database", "space_group": "R-3m", "cell": {"a": 4.095, "c": 31.236}, "sites": [["Ce", "6c", 0, 0, 0.3819], ["S", "3a", 0, 0, 0], ["Br", "6c", 0, 0, 0.2243]]}}, "notes_on_the_results": {"notes": ["Through its 3 S and 3 Br, Ce shares edges with 9 Ce, and corners with 3 Ce (Ce–S–Ce 180°).", "The strongest bonds, judged by their lengths, form layers, and the shortest contact between those is Br–Br at 3.87 Å.", "The magnetic order is undecided, since the states that were compared may fill their orbitals differently.", "An earlier run with moments ended about 41 meV per atom below the ground state that is given, in a state of the electrons that the final runs didn't find again. So the crystal's energy is probably too high by about that, and the differences between its magnetic orders are in doubt.", "In its magnetic order, a distortion strains the crystal by up to 0.3%, which is averaged out in the structure that is given."]}, "run_times": {"relaxation_and_ground_state": ["The learned potential PET-MAD, first guess at the structure, which DFT may not use (5 atoms): 14 s on 4 vCPUs (AMD EPYC).", "r²SCAN+rVV10 single point, 9 runs (5 atoms, spin-polarised): from 35 s to 5.2 min (both of those: 100 k-points, light settings) on 4 vCPUs (Intel Xeon), summing to 15 min.", "r²SCAN+rVV10 single point, 9 runs (10 atoms, spin-polarised): from 12 s (169 k-points, light settings) to 8.2 min (288 k-points) on 16 vCPUs, summing to 24 min.", "r²SCAN+rVV10 relaxation, 9 runs (spin-polarised): from 2.4 min (5 atoms, 338 k-points, 8 steps) to 19 min (10 atoms, 144 k-points, 11 steps) on 16 vCPUs (Intel Xeon), summing to 74 min.", "r²SCAN+rVV10 relaxation (10 atoms, 288 k-points, spin-polarised, 4 steps): 7.3 min on 32 vCPUs (Intel Xeon).", "r²SCAN+rVV10 single point (5 atoms, 338 k-points, light settings): 9 s on 4 vCPUs (Intel Xeon).", "r²SCAN+rVV10 relaxation, with its SCF unconverged, 2 runs (spin-polarised): 2.6 min (10 atoms, 144 k-points) and 3.6 min (5 atoms, 300 k-points, 4 steps) on 16 vCPUs (Intel Xeon).", "r²SCAN+rVV10 single point with band energies, 3 runs (10 atoms, 288 k-points, bands at 234 k-points, spin-polarised): 3.0 to 6.2 min each on 16 vCPUs (Intel Xeon), summing to 13 min.", "r²SCAN+rVV10 single point with band energies (10 atoms, 288 k-points, bands at 234 k-points, spin-polarised): 4.4 min on 32 vCPUs (Intel Xeon).", "Together these used 39 vCPU-hours."]}}